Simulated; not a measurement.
{"formula": "Y3Ir2", "space_group": "I4/mcm", "property": "surface energy and work function", "of": {"face": "(0 0 1)", "termination": "half a plane of YIr, with 4 Y at 1.41 Å beneath it as cut"}, "method": {"name": "r²SCAN on a slab", "program": "dft", "known_error": "In our r²SCAN tests, work functions were 0.2 eV too low on average and up to 0.7 (37 faces of 16 crystals), and five elements' mean surface energies within 21% of measurement; compounds' are untested."}, "notes": ["The surface stress is rough: in our test on one face of a metal, it went from 0.8 to 1.9 N/m with the mesh and the thickness.", "The cut leaves half of one plane on each side, and a face that ends in a whole plane can have very different values.", "The cut breaks 22.2 Y–Ir (2.89 to 3.41 Å), 20.6 Y–Y (3.34 to 3.66 Å) and 1.6 Ir–Ir (2.93 Å) bonds per nm², for the two new faces together.", "The slab is bare and stoichiometric. A learned potential (PET-OMat) chose its cut and starting positions, from which r²SCAN relaxed it. A reconstruction may have been missed, and no other thickness was tried.", "The values leave out spin–orbit coupling."], "structure": {"cell": {"a": 11.236, "c": 25.142}, "sites": [["Y", "4b", 0, 0.5, 0.25], ["Y", "8g", 0, 0.5, 0.1129], ["Y", "8h", 0.15, 0.65, 0], ["Y", "32m", 0.075, 0.2041, 0.0716], ["Y", "32m", 0.0798, 0.2107, 0.3061], ["Ir", "4a", 0, 0, 0.25], ["Ir", "4c", 0, 0, 0], ["Ir", "8f", 0, 0, 0.1336], ["Ir", "8h", 0.4039, 0.9039, 0], ["Ir", "16l", 0.1544, 0.6544, 0.311], ["Ir", "16l", 0.1793, 0.6793, 0.1062]], "relaxed_in": "r²SCAN", "starting_structure": "a calculated one from the Materials Project", "slab": {"atoms": 70, "thickness_A": 12.6, "surface_cell": {"a": 11.24, "b": 11.24, "gamma": 90.0}}}, "values": {"surface_energy_J_per_m2": 1.21, "work_function_eV": 3.04, "tensile_surface_stress_averaged_over_directions_N_per_m": 0.5, "outer_atoms_move_out_from_slab_middle_A": {"Y": -0.15, "Ir": -0.38}}, "ground_state": {"method": "r²SCAN", "program": "dft", "energy_above_hull_meV_per_atom": 22, "magnetic_order": "none"}, "notes_on_the_results": {"notes": ["Another cut of this face gives 1.22 J/m², as the mean of its two sides."]}, "run_times": {"this_property": ["The learned potential PET-OMat, first guess at the structure, which DFT may not use (70 atoms): 12 s on 4 vCPUs (AMD EPYC).", "The learned potential PET-OMat, screening and relaxations of candidate slabs, 6 runs: from 9 s (at most 112 atoms) to 5.9 min (at most 149 atoms, 5 faces) on 16 vCPUs (AMD EPYC), summing to 13 min.", "r²SCAN relaxation in a fixed cell, 4 runs (cell with vacuum): from 2.9 min (70 atoms, 16 k-points, 6 steps) to 9.4 min (140 atoms, 9 k-points, 6 steps) on 16 vCPUs, summing to 23 min.", "r²SCAN relaxation in a fixed cell, 2 runs (140 atoms, 12 k-points, cell with vacuum): 13 min (6 steps) and 17 min (10 steps) on 32 vCPUs (Intel Xeon).", "r²SCAN single point, 9 runs: from 93 s (70 atoms, 25 k-points, cell with vacuum) to 22 min (140 atoms, 20 k-points, cell with vacuum) on 16 vCPUs (Intel Xeon), summing to 72 min.", "Together these used 44 vCPU-hours.", "These runs were for 6 cuts of its faces together."]}}